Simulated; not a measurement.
{"formula": "Y3ScMg6", "space_group": "P2_1/m", "property": "plasma frequency and Fermi velocity", "method": {"name": "r²SCAN", "program": "The DFT code and BoltzTraP2 26.3.1", "known_error": "In our tests on 28 metals, its plasma frequencies missed the measured ones by 13% in the median and were mostly too high, most of all in the magnets Fe and FeSn, at 1.7 and 2.6 times the measured."}, "notes": ["BoltzTraP2 interpolated the bands from 6265 irreducible k-points. The sums over the Fermi surface are at 300 K, without spin–orbit coupling. The plasma frequency is Drude's, unscreened. All electrons are taken to have one mean free path λ, which isn't calculated. Correlations that make electrons heavier are left out.", "These are the figures of the magnetic order that is given, and can change much with that order."], "caution": "The crystal's structure or ground state is in some doubt; see the notes after the results.", "values": {"plasma_frequency_eV": 2.35, "rms_fermi_velocity_1e5_m_per_s": 2.74, "resistivity_times_mean_free_path_1e-16_ohm_m2": 26.7, "lowest_plasma_frequency_eV": 2.17, "highest_plasma_frequency_eV": 2.61, "resistivity_times_mean_free_path_along_best_axis_1e-16_ohm_m2": 22.7, "resistivity_times_mean_free_path_along_worst_axis_1e-16_ohm_m2": 29.9, "spin_polarisation_of_current_percent": 5}, "structure": {"cell": {"a": 9.199, "b": 5.215, "c": 11.13, "beta": 105.1}, "sites": [["Y", "2e", 0.0427, 0.25, 0.3984], ["Y", "2e", 0.2518, 0.25, 0.0075], ["Y", "2e", 0.8506, 0.25, 0.7898], ["Sc", "2e", 0.4525, 0.25, 0.5977], ["Mg", "2e", 0.1713, 0.25, 0.706], ["Mg", "2e", 0.367, 0.25, 0.3108], ["Mg", "2e", 0.5442, 0.25, 0.8916], ["Mg", "2e", 0.6449, 0.25, 0.1914], ["Mg", "2e", 0.7298, 0.25, 0.4851], ["Mg", "2e", 0.9408, 0.25, 0.0979]], "relaxed_in": "r²SCAN", "starting_structure": "a calculated one from the Alexandria database"}, "ground_state": {"method": "r²SCAN", "program": "dft", "energy_above_hull_meV_per_atom": 24, "magnetic_order": "ferromagnetic", "kind_of_order_is_decided_in_this_method": false}, "notes_on_the_results": {"notes": ["The plasma frequency is 2.61 eV at 13° from a, 2.25 along b and 2.17 at 13° from the normal to the ab plane, with a root mean square of 2.35.", "The resistivity times λ is 22.7 × 10⁻¹⁶ Ω m² at 11° from a, 28.5 along b and 29.9 at 11° from the normal to the ab plane, with a harmonic mean of 26.7.", "The mean plasma frequency is 1.70 eV for the majority spin and 1.62 eV for the minority spin, which add in squares. In these sums the two spins have 0.40 and 0.32 states per eV and atom, with root-mean-square velocities of 2.66 and 2.85 × 10⁵ m/s. With one relaxation time, the current's spin polarisation is 5%, in favour of the majority spin.", "The remaining notes are on the crystal's structure and ground state.", "The magnetic order is undecided, since the lowest states are too close to rank with confidence. DFT often gives a metal weak moments that the real one lacks, so this one's may not be real."]}, "run_times": {"this_property": ["r²SCAN single point with band energies, 23 runs (20 atoms, 200 k-points, spin-polarised): from 92 s (bands at 48 k-points) to 3.9 min (bands at 696 k-points) on 16 vCPUs (AMD EPYC), summing to 61 min.", "BoltzTraP2, band interpolation and Boltzmann transport, 5 runs (20 atoms): from 4 s (20 bands, 48 irreducible k-points) to 36 s (22 bands, 2,271 irreducible k-points) on 4 vCPUs (AMD EPYC), summing to 59 s.", "BoltzTraP2, band interpolation and Boltzmann transport (20 atoms, 22 bands, 6,265 irreducible k-points): 99 s on 32 vCPUs (Intel Xeon).", "Together these used 17 vCPU-hours."]}}